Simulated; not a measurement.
{"formula": "RbTl2CdCl5", "space_group": "Immm", "property": "band gap", "method": {"name": "HSE06, without phonons or spin–orbit coupling, but for the values that name the coupling", "program": "dft"}, "notes": ["HSE06's band edges were sought on its k-mesh, at points where the ground state's bands lie at or near their edges, and where its own levels pointed to a narrower gap. So a place that symmetry doesn't fix is usually taken from those bands, and is only rough.", "The change that spin–orbit coupling makes to the gap is from HSE06 made self-consistent with it.", "In our tests on five halides of Tl or Pb, HSE06's gap with the coupling was 0.4 to 1.0 eV narrower than the measured one.", "Coordinates of k are in the reciprocal axes of the conventional cell."], "structure": {"cell": {"a": 5.047, "b": 7.292, "c": 15.129}, "sites": [["Rb", "2a", 0, 0, 0], ["Tl", "4j", 0.5, 0, 0.2928], ["Cd", "2c", 0.5, 0.5, 0], ["Cl", "2d", 0.5, 0, 0.5], ["Cl", "8l", 0, 0.2506, 0.3752]], "relaxed_in": "r²SCAN+rVV10", "starting_structure": "a calculated one from the Alexandria database"}, "values": {"band_gap_eV": 4.05, "gap_type": "indirect", "valence_top_at": "near k = (0, 0.29, 1)", "conduction_bottom_at": "zone-boundary point k = (0, 0, 1)", "least_direct_gap_eV": 4.17, "least_direct_gap_at": "zone-boundary point k = (0, 0, 1)", "band_gap_with_spin_orbit_eV": 3.92, "least_direct_gap_with_spin_orbit_eV": 4.04}, "ground_state": {"method": "r²SCAN+rVV10", "program": "dft", "energy_above_hull_meV_per_atom": 47, "band_gap_eV": 3.48, "band_gap_with_spin_orbit_eV": 3.35, "magnetic_order": "none"}, "notes_on_the_results": {"notes": ["At their nearest, the two edges' k-points lie 0.25 Å⁻¹ apart."], "on_the_method": {"known_error": "In our tests on ten ionic halides to which it gave 4 to 6 eV, HSE06 was 1.1 to 2.6 eV narrower than the measured band gap."}}, "run_times": {"this_property": ["HSE06 single point with band energies, 2 runs (9 atoms): 8 s (16 k-points, bands at 1 k-point) and 9 s (32 k-points, bands at 4 k-points) on 16 vCPUs.", "HSE06+SOC single point with band energies (9 atoms, 16 k-points, bands at 1 k-point): 40 s on 16 vCPUs (Intel Xeon).", "Together these used 15 vCPU-minutes."]}}